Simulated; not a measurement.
{"formula": "AmPt", "space_group": "Cmcm", "property": "optical response and colour of a metal", "method": {"name": "r²SCAN", "program": "dft", "known_error": "In our tests on 21 metals, its reflectance near 633 nm missed the measured one by 4 percentage points in the median, but by 19 to 28 in copper, TiN and AuAl₂, and in an earlier test by 38 in VN."}, "notes": ["The spectrum is that of independent particles, without local fields or spin–orbit coupling. The free electrons' damping isn't calculated, but taken as 0.1 eV. The transitions between bands are smeared by 0.1 eV, and their lifetimes, which would smooth peaks and dips, are left out.", "A reflectance is a flat surface's at normal incidence, and the colour is that of its mirror reflection in daylight. They and ε are means over polarisations. The film is free-standing and has that mean ε, and the sunlight is AM1.5G. The sphere is far smaller than the wavelength, and a value for a range is a mean over photon energy.", "These are the figures of the magnetic order that is given, and can change much with that order. The plasma energy and colour can be far off if the moments are false. Correlation, which makes the electrons of a narrow f band heavier, is left out, so the real plasma energies are probably lower. r²SCAN misplaces the f levels of Am, so the transitions from or to them are unreliable.", "The lowest plasmon is taken as the first energy at which ε₁ rises through zero with an ε₂ under 2, or under 5 if that zero is sharp. The strongest peak of energy loss can lie far higher. Over 8 eV ε₁ often grazes zero, so the plasmon can be many eV wide, and another zero could have counted. Its energy hasn't been tested against measurement.", "The remaining notes are on the crystal's structure and ground state.", "Nearly all the compounds of Am from which the hull is built are copies of like elements' compounds, so a missing competing phase is likelier than usual.", "A partly filled 5f shell has several states in r²SCAN, and a calculation can end in one that is up to 0.1 eV per atom above the lowest, with another gap and another ranking of the magnetic orders. In our tests, r²SCAN's volumes for metals with moments on americium ran from 4 to 15% too large. In our tests against measurement, r²SCAN bound trivalent americium too weakly, by about 0.8 eV for each Am atom, and tetravalent by 0.4. So it can make americium divalent where it really isn't.", "The ground state's moments on americium are the spins alone, without the orbital moments that spin–orbit coupling brings. In trivalent americium, the usual kind, the orbital moment cancels the spin, so americium may really have no moment.", "DFT can miss strong correlation in the 5f bands of americium, so the real states at the Fermi level may be quite different.", "r²SCAN can give a metal moments that are too large, or that the real one lacks, and can choose the wrong order."], "structure": {"cell": {"a": 3.989, "b": 10.956, "c": 4.317}, "sites": [["Am", "4c", 0, 0.1404, 0.25], ["Pt", "4c", 0, 0.415, 0.25]], "relaxed_in": "r²SCAN", "starting_structure": "a guess, made by putting other elements into another crystal's structure, with its cell estimated from like compounds, by learned potentials and a fit to DFT's volumes"}, "values": {"unscreened_plasma_energy_of_free_electrons_eV": 3.33, "least_unscreened_plasma_energy_over_polarisations_eV": 3.15, "polarisation_of_plasmon_and_onset": "along c", "lowest_plasmon_eV": 11.7, "interband_onset_eV": null, "reflectance_percent": {"450 nm": 47, "550 nm": 47, "633 nm": 47, "650 nm": 47}, "permittivity_at_633_nm": {"ε1": 4.0, "ε2": 17}, "interband_ε2": {"0.5 eV": 46, "0.75 eV": 30, "1 eV": 25, "1.25 eV": 23, "1.5 eV": 21, "2 eV": 17, "3 eV": 16, "5 eV": 7.9}, "colour_CIELAB": {"L*": 74, "a*": 0, "b*": 0, "C*": 0}, "sunlight_absorbed_by_an_opaque_piece_percent": 48, "daylight_through_a_10_nm_film_percent": 27, "width_of_hyperbolic_range_eV": 0.0, "absorption_of_a_small_sphere_in_water_um2_per_um3": {"400 to 700 nm": 14, "700 to 1350 nm": 6.3}, "mean_interband_ε2_from_800_to_2500_nm": 27}, "ground_state": {"method": "r²SCAN", "program": "dft", "energy_above_hull_meV_per_atom": 0, "magnetic_order": "ferromagnetic"}, "notes_on_the_results": {"notes": ["The free electrons' plasma energy is 3.33 eV (3.2 along a, 3.2 along b and 3.7 along c). The plasmon is given for light polarised along c, where the crystal conducts best. That polarisation's ε₁ first rises through zero at 0.85 eV, but with an ε₂ of 27 that is too damped to count as a plasmon. The lowest zero that is sharp, or has little loss, is the plasmon at 11.70 eV.", "For light polarised along c, the ε₂ of the transitions between bands is already over 1 at 0.3 eV, the lowest energy that is looked at, so no onset is given. A clear window, in which it stays under 1 just above the plasmon, is looked for only where the plasmon lies under 5 eV.", "At 633 nm, by axis, ε is 5.2 + 14i along a, 4.0 + 14i along b and 2.7 + 22i along c. Depending on the polarisation, it reflects 43% along a, 44% along b and 53% along c, a contrast of 11 points by the unrounded values.", "The absorption of a small sphere of it in water has no strong, clear peak between 0.5 and 5 eV, but rises to 64 μm² per μm³ by 5 eV. The sphere's plasmon needs ε₁ near −3.5 and a small ε₂.", "From 2.30 eV to 3.91 eV, ε₁ is negative for one polarisation and positive for another, and that is the widest of several such stretches. But to count as hyperbolic it has to be larger in size than ε₂ in both, and no such range is 0.05 eV wide. Within that stretch it comes nearest at 3.09 eV, where ε is 2.1 + 14i along a, 3.3 + 18i along b and −2.8 + 15i along c."]}, "run_times": {"this_property": ["r²SCAN single point with independent-particle optics (4 atoms, 2,304 k-points, 61 empty bands, k·p interpolation between the k-points, spin-polarised): 16 min on 16 vCPUs (Intel Xeon)."]}}